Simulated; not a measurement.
{"series": "Permittivity and gap: Ruddlesden–Popper A₄Zr₃O₁₀, as a (001) film at +2% biaxial strain", "what_changes": "A", "about": "These values are gathered from the members' own records, and the series may have further members that aren't given here. A pair of members is compared in the methods that have both. The methods disagree on it if two put it in opposite orders, each by more than any stated margin, and it's otherwise too close to tell if one is within that margin. Signs are counted likewise. A percentage is null where the mean size is within the margin. Agreement between methods doesn't show that they're right.", "quantities": [{"quantity": "1000 over the static permittivity normal to the film"}, {"quantity": "1000 over the mean static permittivity"}, {"quantity": "the permittivity between fields of ±1 MV/cm normal to the film", "methods_and_checks": ["DFT in VASP at 0 K, in small ordered cells, from structures that the learned potential PET-MAD proposed. Each functional has its own relaxations. For such cells it has no check against measurements."], "agreement": {"margin": 0.7, "all methods": {"on_each_pair's_order": {"agree": 3, "disagree": 0}}, "PBEsol against r²SCAN+rVV10": {"on_each_pair's_order": {"agree": 3, "disagree": 0}, "mean_difference": 1.3, "mean_absolute_difference_as_percent_of_the_mean_size": 5.9}, "LDA against r²SCAN+rVV10": {"on_each_pair's_order": {"agree": 3, "disagree": 0}, "mean_difference": 0.0667, "mean_absolute_difference_as_percent_of_the_mean_size": 1.5}}}, {"quantity": "the gap, in eV", "methods_and_checks": ["DFT in VASP at 0 K, in small ordered cells, from structures that the learned potential PET-MAD proposed. Each functional has its own relaxations, but for the hybrids and any G₀W₀, which are on the r²SCAN+rVV10 structures. Of the checks against measurements that bear on such cells, HSE06 passed 1 and missed none, as the members' records say."], "agreement": {"margin": 0.02, "all methods": {"on_each_pair's_order": {"agree": 3, "disagree": 0}}, "PBEsol against r²SCAN+rVV10": {"on_each_pair's_order": {"agree": 3, "disagree": 0}, "mean_difference": -0.53, "mean_absolute_difference_as_percent_of_the_mean_size": 13.2}, "LDA against r²SCAN+rVV10": {"on_each_pair's_order": {"agree": 3, "disagree": 0}, "mean_difference": -0.513, "mean_absolute_difference_as_percent_of_the_mean_size": 12.8}, "HSE06 against r²SCAN+rVV10": {"on_each_pair's_order": {"agree": 3, "disagree": 0}, "mean_difference": 1.05, "mean_absolute_difference_as_percent_of_the_mean_size": 26.3}, "dielectric-dependent hybrid against r²SCAN+rVV10": {"on_each_pair's_order": {"agree": 3, "disagree": 0}, "mean_difference": 1.53, "mean_absolute_difference_as_percent_of_the_mean_size": 38.2}}}]}